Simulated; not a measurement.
{"formula": "LiNbO3", "space_group": "C2/c", "property": "effective masses", "method": {"name": "r²SCAN without spin–orbit coupling or phonons, as the bare bands' conductivity masses, averaged over each edge's carriers at 300 K", "program": "The DFT code and BoltzTraP2 26.3.1"}, "notes": ["A carrier's mass is the harmonic mean over directions.", "The distance to the next band is the least at one k-point, among the states within 0.1 eV of the edge.", "Coordinates of k are in the reciprocal axes of the conventional cell.", "The remaining notes are on the crystal's structure and ground state.", "In a wide-gap oxide of Ti, V, Nb, Ta, Mo or W, the gap in r²SCAN is typically 0 to 15% below the measured edge of absorption, by our tests."], "caution": "Some of these results are doubtful; see the notes after them.", "values": {"electron_mass_mₑ": 4.4, "electron_masses_by_direction_mₑ": {"at 2° from a": 1.8, "along b": 12, "at 2° from the normal to the ab plane": 20}, "electron_density_of_states_mass_mₑ": 8.4, "effective_density_of_conduction_states_at_300_K_per_cm3": 6.1e+20, "conduction_bottom_at": "zone-boundary point k = (0.5, 0.5, 0)", "distance_to_the_next_conduction_band_eV": 0.0, "hole_mass_mₑ": 3.5, "hole_masses_by_direction_mₑ": {"at 3° from c": 2.3, "along b": 4.5, "at 3° from the normal to the bc plane": 4.9}, "hole_density_of_states_mass_mₑ": 7.2, "effective_density_of_valence_states_at_300_K_per_cm3": 4.8e+20, "valence_top_at": "near k = (0, 0.33, 0)", "distance_to_the_next_valence_band_eV": 0.05}, "structure": {"cell": {"a": 5.592, "b": 8.769, "c": 9.816, "beta": 93.44}, "sites": [["Li", "4e", 0, 0.1309, 0.25], ["Li", "4e", 0, 0.7483, 0.25], ["Nb", "8f", 0.2508, 0.4268, 0.0136], ["O", "8f", 0.0616, 0.0455, 0.6172], ["O", "8f", 0.079, 0.4212, 0.6007], ["O", "8f", 0.194, 0.2493, 0.1245]], "relaxed_in": "r²SCAN", "starting_structure": "a calculated one from the Materials Project"}, "ground_state": {"method": "r²SCAN", "program": "dft", "energy_above_hull_meV_per_atom": 54, "magnetic_order": "none"}, "notes_on_the_results": {"notes": ["The remaining notes are on the crystal's structure and ground state.", "The crystal lies 54 meV per atom above another structure of this formula, a measured one (COD 2101175) in space group R3c."], "on_the_method": {"known_error": "We have no test on bands as narrow as its electrons' and holes', whose masses depend strongly on the functional, and whose real carriers often hop as small polarons."}}, "run_times": {"this_property": ["r²SCAN single point with band energies, 5 runs (20 atoms, 42 k-points): from 8 s (bands at 78 k-points) to 28 s (bands at 320 k-points) on 16 vCPUs (AMD EPYC), summing to 89 s.", "r²SCAN single point with band energies (20 atoms, 42 k-points, bands at 1 k-point): 10 s on 4 vCPUs (AMD EPYC).", "BoltzTraP2, band interpolation and Boltzmann transport (20 atoms, 12 bands, 517 irreducible k-points): 9 s on 4 vCPUs (AMD EPYC).", "Together these used 25 vCPU-minutes."]}}